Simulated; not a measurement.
{"formula": "Sc4Ru2ZnSn", "space_group": "R-3m", "property": "Mössbauer parameters", "of": {"nucleus": "119Sn"}, "method": {"name": "r²SCAN", "program": "dft", "known_error": "In our tests its isomer shifts missed 27 measured ones by 0.12 mm/s on average, and its splittings were typically a quarter off, and too large for tin(II)."}, "notes": ["The parameters are for atoms at rest. Velocities are for the γ ray of 23.87 keV. The splitting has the sign of eQVzz, for the excited level's tabulated quadrupole moment Q of −132 mb (Stone, IAEA, INDC(NDS)-0833, 2021).", "The isomer shift is against CaSnO₃ or SnO₂, from the density at the nucleus by a straight line that is fitted to the measured shifts of 27 sites. How well it ranks similar crystals hasn't been tested.", "Spin–orbit coupling is left out, which can move the gradients at and beside Sn. In our tests it moved some heavy elements' by next to nothing, and Bi's in Bi₂Se₃ by over half."], "values": {"sites": {"Sn": {"isomer_shift_mm_per_s": 1.73, "quadrupole_splitting_mm_per_s": -0.05, "Vzz_1e21_V_per_m2": 0.58, "asymmetry": 0, "Vzz_axis": "along c (towards a neighbouring Sc)"}}}, "structure": {"cell": {"a": 4.669, "c": 23.026}, "sites": [["Sc", "6c", 0, 0, 0.1198], ["Sc", "6c", 0, 0, 0.3708], ["Ru", "6c", 0, 0, 0.2496], ["Zn", "3a", 0, 0, 0], ["Sn", "3b", 0, 0, 0.5]], "relaxed_in": "r²SCAN", "starting_structure": "a calculated one from the Alexandria database"}, "ground_state": {"method": "r²SCAN", "program": "dft", "energy_above_hull_meV_per_atom": 67, "magnetic_order": "none"}, "notes_on_the_results": {"notes": ["By Löwdin's projections, Sn's valence shell holds 1.38 s and 3.38 p electrons, of which the p orbital along the axis of Vzz holds 1.12 electrons, and the two across it 1.13 each on average. These counts move charge from anions to cations, so they compare only between sites with like neighbours, and to about 0.03 electron. In our tests an imbalance of under 0.2 electron followed the gradient poorly. In a few test crystals an s electron was worth about +3.6 mm/s of shift, and a p electron −0.4."]}, "run_times": {"this_property": ["r²SCAN single point with electric field gradients (8 atoms, 2,916 k-points): 15 s on 16 vCPUs (AMD EPYC).", "r²SCAN single point with electric field gradients (8 atoms, 1,372 k-points): 28 s on 4 vCPUs (AMD EPYC).", "r²SCAN single point (8 atoms, 784 k-points): 26 s on 4 vCPUs (AMD EPYC).", "Together these used 7.6 vCPU-minutes."]}}